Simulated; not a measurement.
{"formula": "Sr3Hf2O7", "space_group": "I4/mmm", "property": "phonon spectrum", "method": {"name": "harmonic phonons by finite displacements in r²SCAN", "program": "Our DFT code for the forces and phonopy 4.13 for the interpolation, with our own scripts for the force constants and sums", "known_error": "In our tests of r²SCAN, 11 of 136 crystals with a measured structure had an imaginary mode, and in 7 crystals whose lowest mode was at 20i to 73i cm⁻¹, VASP's lay within 9 cm⁻¹ of it."}, "notes": ["The force constants are from frozen waves at 4 distinct wavevectors, on a superlattice that is at least 8 Å across.", "The LO–TO splitting is from Born charges and ε∞ found by perturbation theory in our DFT code with r²SCAN.", "The optical frequencies at Γ are without the shift of the longitudinal modes.", "The zone's boundary is listed only where a wave doubles the cell.", "The dispersion's lines are in the reciprocal axes of the conventional cell, and run from Γ up to the wave that doubles the primitive cell. A point with * is interpolated, which is least sure for the lowest branches, and can make a real mode imaginary. At ζ = 0 the longitudinal modes have their shift for that direction. On a superlattice under 10 Å across, a low mode with * can be off by half or more, as one was in our test of HfVGe.", "A negative frequency is an imaginary one.", "Wavevectors q are in the reciprocal axes of the conventional cell.", "The values leave out spin–orbit coupling.", "The remaining notes are on the crystal's structure and ground state.", "The gap in r²SCAN is typically 20 to 30% too narrow, by our tests."], "caution": "Some of these results are doubtful; see the notes after them.", "structure": {"cell": {"a": 4.108, "c": 20.902}, "sites": [["Sr", "2a", 0, 0, 0], ["Sr", "4e", 0, 0, 0.1865], ["Hf", "4e", 0, 0, 0.4004], ["O", "2b", 0, 0, 0.5], ["O", "4e", 0, 0, 0.3014], ["O", "8g", 0, 0.5, 0.0979]], "relaxed_in": "r²SCAN", "starting_structure": "a calculated one from the Alexandria database"}, "values": {"has_imaginary_modes": true, "most_imaginary_frequency_cm-1": -137, "most_imaginary_at": "q = (1/2, 1/2, 0)", "highest_frequency_cm-1": 863, "optical_frequencies_at_gamma_cm-1": [41, 41, 56, 56, 65, 65, 93, 93, 121, 150, 150, 150, 171, 187, 191, 191, 195, 195, 204, 215, 215, 221, 234, 234, 255, 397, 521, 596, 596, 601, 601, 609, 739], "highest_longitudinal_frequency_at_gamma_cm-1": 752, "frequencies_at_zone_boundary_cm-1": {"q = (1/2, 1/2, 0)": [-137, -135, -127, -108, -72, 32, 41, 49, 88, 94, 106, 116, 119, 145, 164, 167, 175, 197, 200, 252, 256, 291, 314, 324, 343, 378, 381, 396, 408, 507, 530, 600, 659, 663, 855, 863], "q = (1/2, 0, 1/2)": [-103, 62, 65, 75, 78, 83, 86, 93, 96, 109, 113, 129, 154, 155, 177, 189, 193, 194, 196, 208, 241, 257, 267, 268, 304, 315, 363, 365, 412, 524, 548, 586, 591, 617, 812, 823], "q = (0, 0, 1)": [32, 32, 41, 41, 53, 53, 74, 74, 85, 89, 89, 108, 135, 163, 163, 177, 177, 186, 193, 195, 195, 202, 202, 203, 222, 244, 244, 386, 396, 596, 596, 601, 601, 606, 678, 752]}, "dispersion_cm-1": {"(ζ, 0, 0)": {"ζ = 0": [0, 0, 0, 42, 55, 56, 56, 65, 93, 93, 121, 129, 150, 150, 150, 171, 187, 191, 191, 195, 204, 215, 215, 221, 230, 234, 255, 373, 397, 521, 596, 596, 601, 609, 739, 740], "ζ = 1/2*": [-103, 62, 68, 70, 77, 78, 86, 93, 104, 109, 122, 123, 143, 169, 176, 177, 191, 193, 195, 221, 241, 253, 267, 268, 305, 314, 364, 364, 412, 523, 548, 586, 591, 617, 811, 823], "ζ = 1": [32, 32, 41, 41, 53, 53, 74, 74, 85, 89, 89, 108, 135, 163, 163, 177, 177, 186, 193, 195, 195, 202, 202, 203, 222, 244, 244, 386, 396, 596, 596, 601, 601, 606, 678, 752]}, "(ζ, ζ, 0)": {"ζ = 0": [0, 0, 0, 42, 55, 56, 56, 65, 93, 93, 121, 129, 150, 150, 150, 171, 187, 191, 191, 195, 204, 215, 215, 221, 230, 234, 255, 373, 397, 521, 596, 596, 601, 609, 739, 740], "ζ = 1/4*": [-2, 48, 61, 65, 68, 75, 88, 89, 106, 107, 111, 116, 120, 135, 135, 153, 185, 186, 200, 201, 216, 238, 257, 294, 301, 336, 341, 385, 407, 512, 561, 603, 626, 627, 796, 803], "ζ = 1/2": [-137, -135, -127, -108, -72, 32, 41, 49, 88, 94, 106, 116, 119, 145, 164, 167, 175, 197, 200, 252, 256, 291, 314, 324, 343, 378, 381, 396, 408, 507, 530, 600, 659, 663, 855, 863]}, "(0, 0, ζ)": {"ζ = 0": [0, 0, 0, 42, 42, 56, 56, 65, 65, 93, 93, 140, 150, 150, 150, 176, 187, 191, 191, 195, 195, 204, 215, 215, 221, 234, 234, 386, 397, 596, 596, 601, 601, 609, 675, 752], "ζ = 1/2*": [23, 23, 42, 42, 49, 54, 54, 69, 69, 92, 92, 133, 138, 154, 154, 182, 187, 187, 190, 195, 195, 204, 206, 206, 221, 240, 240, 386, 396, 596, 596, 601, 601, 607, 677, 752], "ζ = 1": [32, 32, 41, 41, 53, 53, 74, 74, 85, 89, 89, 108, 135, 163, 163, 177, 177, 186, 193, 195, 195, 202, 202, 203, 222, 244, 244, 386, 396, 596, 596, 601, 601, 606, 678, 752]}}, "density_of_states": {"bin_width_cm-1": 50, "percent_of_modes": [3, 18, 14, 13, 9, 6, 5, 5, 3, 0, 4, 3, 6, 1, 0, 2, 3, 0], "percent_imaginary": 3.6}, "mean_frequency_cm-1": null, "zero_point_energy_meV_per_atom": null, "vibrational_entropy_J_per_K_mol_atoms": null, "isochoric_heat_capacity_J_per_K_mol_atoms": null}, "ground_state": {"method": "r²SCAN", "program": "our DFT code", "energy_above_hull_meV_per_atom": 27, "magnetic_order": "none"}, "notes_on_the_results": {"notes": ["There are imaginary modes at 2 of the 4 wavevectors that were calculated. The lowest calculated mode is 137i cm⁻¹ at q = (1/2, 1/2, 0). It has 95% of its kinetic energy on O. O moves furthest. So the crystal would distort at 0 K, unless zero-point motion prevents it. Heat can make such a structure stable, which harmonic phonons can't show.", "The sums over the modes don't count as values, since they need every mode to be real. With every imaginary mode, which is 3.6% of all, taken as a real one of the same size, the sums over the zone give a mean frequency of 268 cm⁻¹, a zero-point energy of 49.8 meV per atom, and at 298 K an entropy of 28.8 and a heat capacity of 20.9 J/(K·mol of atoms). The lowest gap in the spectrum runs from 412 to 507 cm⁻¹.", "The remaining notes are on the crystal's structure and ground state.", "Another structure of this formula, one from the Materials Project in space group Ccce, lies 15 meV per atom below the crystal."]}, "run_times": {"this_property": ["Our DFT code, r²SCAN single point, 13 runs (12 atoms, 72 k-points): 9 to 20 s each on 4 vCPUs (AMD EPYC), summing to 3.9 min.", "Our DFT code, r²SCAN single point, 25 runs (24 atoms, 36 k-points): 11 to 23 s each on 16 vCPUs (AMD EPYC), summing to 6.5 min.", "Our DFT code, r²SCAN DFPT permittivity and Born charges with their ground state (12 atoms, 64 k-points, further k-points of its own for the field's response): 16 s on 16 vCPUs (AMD EPYC).", "phonopy, phonon spectrum and thermal properties from given force constants (12 atoms): 8 s on 4 vCPUs (Intel Xeon).", "phonopy, phonon density of states from given force constants (12 atoms): 4 s on 4 vCPUs (Intel Xeon).", "phonopy, phonon dispersion from given force constants (12 atoms): 1 s on 4 vCPUs (Intel Xeon).", "Together these used 2.1 vCPU-hours."]}}